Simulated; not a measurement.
{"formula": "PbZrO3", "space_group": "Pm-3m", "property": "surface energy and band edges", "of": {"face": "(1 0 0)", "termination": "half a plane of PbO, with ZrO2 at 2.08 Å beneath it as cut"}, "method": {"name": "r²SCAN on a slab", "program": "dft"}, "notes": ["The cut leaves half of one plane on each side, and a face that ends in a whole plane can have very different values.", "The cut breaks 34.7 Pb–O (2.94 Å) and 5.8 Zr–O (2.08 Å) bonds per nm², for the two new faces together.", "The slab is bare and stoichiometric. A learned potential (PET-OMat) chose its cut and starting positions, from which r²SCAN relaxed it, with its middle held.", "The values leave out spin–orbit coupling.", "The remaining notes are on the crystal's structure and ground state.", "The gap in r²SCAN is typically 20 to 30% too narrow, by our tests.", "With spin–orbit coupling a gap in r²SCAN is usually too narrow, so it needn't be nearer the real one than the gap without."], "caution": "Some of these results are doubtful; see the notes after them.", "values": {"surface_energy_J_per_m2": null, "ionisation_energy_eV": null, "electron_affinity_eV": null}, "structure": {"cell": {"a": 4.16}, "sites": [["Pb", "1a", 0, 0, 0], ["Zr", "1b", 0.5, 0.5, 0.5], ["O", "3c", 0, 0.5, 0.5]], "relaxed_in": "r²SCAN", "starting_structure": "a calculated one from the Materials Project", "slab": {"atoms": 40, "thickness_A": 16.6, "surface_cell": {"a": 4.16, "b": 8.32, "gamma": 90.0}}}, "ground_state": {"method": "r²SCAN", "program": "dft", "energy_above_hull_meV_per_atom": 92, "magnetic_order": "none"}, "notes_on_the_results": {"notes": ["More than 3.5 Å below the face, neighbouring atoms move 0.5 Å against each other as the slab relaxes, so it may no longer be a piece of this crystal. So its figures are unreliable, and none is given as a value.", "The remaining notes are on the crystal's structure and ground state.", "Another structure of this formula, a measured one (COD 2003071) in space group Pbam, lies 58 meV per atom below the crystal."], "on_the_method": {"known_error": "None applies, since it gives no value."}}, "run_times": {"this_property": ["The learned potential PET-OMat, first guess at the structure, which DFT may not use (5 atoms): 9 s on 4 vCPUs (Intel Xeon).", "The learned potential PET-OMat, screening and relaxations of candidate slabs, 3 runs (at most 128 atoms): from 1.8 min (1 face) to 4.0 min (7 faces) on 16 vCPUs, summing to 7.7 min.", "r²SCAN relaxation in a fixed cell, 7 runs (cell with vacuum): from 13 s (25 atoms, 12 k-points, 4 steps) to 68 s (90 atoms, 4 k-points, 10 steps) on 16 vCPUs (AMD EPYC), summing to 4.1 min.", "r²SCAN single point, 8 runs: from 6 s (5 atoms, 195 k-points) to 56 s (35 atoms, 20 k-points, cell with vacuum) on 4 vCPUs (AMD EPYC), summing to 3.8 min.", "r²SCAN single point, 4 runs (cell with vacuum): from 24 s (45 atoms, 15 k-points) to 42 s (90 atoms, 9 k-points) on 16 vCPUs (AMD EPYC), summing to 1.9 min.", "r²SCAN single point with band energies, 3 runs (cell with vacuum): from 44 s (45 atoms, 15 k-points, bands at 21 k-points) to 87 s (90 atoms, 9 k-points, bands at 14 k-points) on 16 vCPUs (AMD EPYC), summing to 3.0 min.", "r²SCAN single point with band energies, 2 runs (5 atoms, bands at 1 k-point): 4 s (128 k-points) and 5 s (5×5×5 k-mesh) on 4 vCPUs (AMD EPYC).", "HSE06 single point with band energies (5 atoms, 128 k-points, bands at 1 k-point): 9 s on 16 vCPUs (AMD EPYC).", "Together these used 4.8 vCPU-hours.", "These runs were for 4 cuts of its faces together."]}}